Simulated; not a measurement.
{"formula": "Ta4Fe7Si6", "space_group": "Im-3m", "property": "electric field gradients and quadrupole couplings", "method": {"name": "r²SCAN", "program": "dft", "known_error": "In our tests on 74 crystals, none a known magnet or with a U, 83 quadrupole couplings lay typically 10% from the measured ones, but small ones can be far off, and in four salts with nearly degenerate d orbitals Fe's Mössbauer splittings were mostly 1.6 to 3 times too large."}, "notes": ["The gradients are for atoms at rest. Vzz is the tensor's principal value of largest size. A coupling is the size of eQVzz/h, for the isotope's tabulated quadrupole moment Q (Stone, IAEA, INDC(NDS)-0833, 2021). A site's number counts its element's sites in the structure's order.", "Spin–orbit coupling is left out, which can move the gradients at and beside Ta. In our tests it moved some heavy elements' by next to nothing, and Bi's in Bi₂Se₃ by over half.", "The remaining notes are on the crystal's structure and ground state.", "r²SCAN puts the magnetic metals Cr, Fe and Co too low in energy beside many of their compounds, so one that has been made can seem unstable, most of all where that element is among its competing phases.", "r²SCAN can give a metal moments that are too large, or that the real one lacks, and can choose the wrong order."], "caution": "Some of these results are doubtful; see the notes after them.", "structure": {"cell": {"a": 7.563}, "sites": [["Ta", "8c", 0.25, 0.25, 0.25], ["Fe", "2a", 0, 0, 0], ["Fe", "12d", 0.25, 0, 0.5], ["Si", "12e", 0.3138, 0, 0]], "relaxed_in": "r²SCAN", "starting_structure": "a calculated one from the Alexandria database"}, "values": {"sites": {"Ta": {"Vzz_1e21_V_per_m2": 44.0, "asymmetry": 0.01, "Vzz_axis": "along ⟨111⟩", "isotope": "181Ta", "quadrupole_coupling_size_MHz": 3371, "highest_NQR_line_MHz": 722}, "Fe1": {"Vzz_1e21_V_per_m2": 0.55, "asymmetry": 0.0}, "Fe2": {"Vzz_1e21_V_per_m2": -1.35, "asymmetry": 0.65}, "Si": {"Vzz_1e21_V_per_m2": 1.71, "asymmetry": 0.0}}}, "ground_state": {"method": "r²SCAN", "program": "dft", "energy_above_hull_meV_per_atom": 104, "magnetic_order": "antiferromagnetic"}, "notes_on_the_results": {"notes": ["Among the atoms of Ta, Vzz lies along 4 different directions.", "By Löwdin's projections, Ta's d orbitals hold 4.16 electrons, and dxy + dx²−y² − (dxz + dyz)/2 − dz² is +0.27, with z along the axis of Vzz. These counts move charge from anions to cations, so they compare only between sites with like neighbours, and to about 0.03 electron. A positive imbalance makes Vzz more positive, but uneven p orbitals, which aren't counted, often outweigh it.", "At Fe1, Fe2 and Si, a coarser mesh of k-points may change the gradient by up to a quarter, or by 0.04 × 10²¹ V/m² where it is small.", "The gradients are those of the magnetic state, whose order, uneven filling of the orbitals or slight distortion can give a site a gradient or an asymmetry that the structure's symmetry forbids. Where it makes a site's atoms differ, the largest is given. Vzz runs from −1.35 to +0.87 at Fe2 and from +1.32 to +1.71 at Si. An NQR line leaves out the hyperfine field of that order, which would split it.", "The remaining notes are on the crystal's structure and ground state.", "In its magnetic order, a distortion strains the crystal by up to 0.4% and shifts atoms by up to 0.03 Å, which is averaged out in the structure that is given."]}, "run_times": {"this_property": ["r²SCAN single point with electric field gradients, 2 runs (34 atoms, spin-polarised): 93 s (128 k-points) and 1.7 min (250 k-points) on 16 vCPUs (Intel Xeon).", "r²SCAN single point (34 atoms, 256 k-points, spin-polarised): 64 s on 16 vCPUs (AMD EPYC).", "Together these used 69 vCPU-minutes."]}}